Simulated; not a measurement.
{"conductor": "HfSi2 (C49)", "space_group": "Cmcm (63)", "shape": "a free-standing wire along [100]", "atoms_in_the_bare_cut's_repeat": "Hf10Si20", "nominal_diameter_nm_at_r²SCAN's_lattice": 1.3, "series": ["The wires of HfSi2 (C49) along [100]", "Conductors' bare wires of about 1.25 nm in diameter"], "about": "The ballistic conductance counts the channels that are open along the current, with the atoms at rest. It's the most that this perfect periodic structure could pass, with ideal contacts, and isn't a resistivity: a real line conducts far less once it's longer than a mean free path, and roughness can scatter its surface's states most.", "method": "Plane-wave PAW DFT in VASP, in r²SCAN, PBEsol, RPBE and PBEsol+SOC, at 450 eV, with the datasets Si and Hf_pv, about 11 Å of vacuum and no dipole correction. The structure is r²SCAN's, and in PBEsol and RPBE it's scaled evenly to that method's own bulk volume, without being relaxed again. PBEsol+SOC adds spin–orbit coupling to PBEsol's converged potential, without further self-consistency. The self-consistent run, which gives the work function, has a Gaussian smearing of 0.06 eV, and k-points that span 60 Å or more. In its fixed potential we took the bands and their slopes at 54 k-points in r²SCAN, on a mesh that is 3 times as fine near the Fermi level. Our own script then continued each level linearly across its cell of that mesh, found the chemical potential at 300 K, and averaged the number of open channels over the electrons' energies. The bulk's values are calculated likewise, along the same direction. The nominal diameter and cross-section are those of a cylinder that holds the conductor's atoms at the bulk's mean volume for an atom. The excess energy is at 0 K, over as much of the bulk crystal as its atoms make. 1 fΩ m² is 10⁻¹⁵ Ω m², and one quantum is 77.5 µS.", "structure_found_by": "Of the round cuts of about this diameter through the crystal, we took the one that breaks the fewest bonds for its girth and keeps near the formula, by a count of bonds and not by DFT. It keeps r²SCAN's bulk lattice along its axis, in the shortest repeat. PBEsol relaxed all its atoms, both as cut and from a shaken start with no symmetry. The shaken one ended no lower, to within 9 meV, so r²SCAN then relaxed the other. Longer repeats and other packings weren't searched, so it needn't be the lowest form, and a real wire might reconstruct or break up. r²SCAN's relaxation has 0.1 eV of smearing, and k-points that span 80 Å or more. With those it also tried a start with parallel moments and one with mixed signs. No moment of 0.1 μB stayed that lowers the cell by 3 meV, so the final runs start with no spin. r²SCAN was also searched again with its final run's settings, from parallel and mixed moments, and the lowest settled state is taken if it's over 3 meV lower, in that method alone and with no further relaxation.", "tests": "Our sums gave free electrons' exact conductance within 1% in one, two and three dimensions, but they can miscount at a node or a small gap, usually upwards, unless the mesh there is very fine. Several metals' bulk conductances are within about 1% of those that a second code, our DFT code, gave by another method, and CoSi's and CuAl2's within 3%. A finer mesh moved most tested bulks' by at most about 1%. In six wires, of Cu, Ru, Mo, NiAl, CoSi and NbAs, a cutoff of 600 eV, 5 Å more vacuum or denser k-points in the self-consistent run moved r²SCAN's conductance by at most 1.3%, its excess energy by 0.2% and its work function by 0.09 eV (2%). Two other settings matter more. ", "lab_check": "The conductance hasn't been checked against measurements. The work functions missed our check, on 24 clean faces of ten elements, in films of 1.5 nm or more, against Derry, Kern and Worth's recommended values (as arXiv:1902.07811 quotes them). On average r²SCAN's were 0.28 eV (5.9%) off, PBEsol's 0.20 eV (4.2%) and RPBE's 0.41 eV (8.7%), mostly too low, where our mark was 5%. Their changes between faces were 38 to 43% off, against a mark of 35%, though about 89% had the right sign.", "doubts": ["Some of these results are doubtful; see the notes after them."], "results": {"r²SCAN": {"ballistic_conductance_along": {"[100]": {"in_quanta_of_2e2_over_h": 4.08, "per_area_of_the_cross_section_per_fOhm_m2": 0.238, "the_bulk's_per_fOhm_m2": 0.365, "over_the_bulk's": 0.652, "quanta_with_the_chemical_potential_shifted_by_eV": {"-0.2": 3.36, "-0.1": 2.07, "+0.1": 5.85, "+0.2": 5.97}, "conductivity_over_the_bulk's_if_all_states_had_one_lifetime": 0.245}}, "density_of_states_at_the_chemical_potential_per_eV_and_atom_of_the_conductor": 0.436, "the_bulk's_density_of_states": 0.216, "work_function_eV": 4.36, "excess_energy_eV_per_atom": 0.557, "excess_energy_per_nominal_surface_J_m2": 1.79}, "PBEsol": {"lengths_scaled_by": 0.9942, "ballistic_conductance_along": {"[100]": {"in_quanta_of_2e2_over_h": 4.26, "per_area_of_the_cross_section_per_fOhm_m2": 0.252, "the_bulk's_per_fOhm_m2": 0.375, "over_the_bulk's": 0.671, "quanta_with_the_chemical_potential_shifted_by_eV": {"-0.2": 3.55, "-0.1": 2.45, "+0.1": 5.7, "+0.2": 5.88}, "conductivity_over_the_bulk's_if_all_states_had_one_lifetime": 0.242}}, "density_of_states_at_the_chemical_potential_per_eV_and_atom_of_the_conductor": 0.514, "the_bulk's_density_of_states": 0.227, "work_function_eV": 4.37, "excess_energy_eV_per_atom": 0.597, "excess_energy_per_nominal_surface_J_m2": 1.94}, "RPBE": {"lengths_scaled_by": 1.0101, "ballistic_conductance_along": {"[100]": {"in_quanta_of_2e2_over_h": 4.09, "per_area_of_the_cross_section_per_fOhm_m2": 0.234, "the_bulk's_per_fOhm_m2": 0.379, "over_the_bulk's": 0.617, "quanta_with_the_chemical_potential_shifted_by_eV": {"-0.2": 3.69, "-0.1": 2.65, "+0.1": 6.02, "+0.2": 5.93}, "conductivity_over_the_bulk's_if_all_states_had_one_lifetime": 0.245}}, "density_of_states_at_the_chemical_potential_per_eV_and_atom_of_the_conductor": 0.479, "the_bulk's_density_of_states": 0.244, "work_function_eV": 4.21, "excess_energy_eV_per_atom": 0.482, "excess_energy_per_nominal_surface_J_m2": 1.52}, "PBEsol+SOC": {"lengths_scaled_by": 0.9942, "ballistic_conductance_along": {"[100]": {"in_quanta_of_2e2_over_h": 3.97, "per_area_of_the_cross_section_per_fOhm_m2": 0.234, "the_bulk's_per_fOhm_m2": 0.369, "over_the_bulk's": 0.635, "quanta_with_the_chemical_potential_shifted_by_eV": {"-0.2": 3.58, "-0.1": 2.44, "+0.1": 5.52, "+0.2": 5.76}, "conductivity_over_the_bulk's_if_all_states_had_one_lifetime": 0.238}}, "density_of_states_at_the_chemical_potential_per_eV_and_atom_of_the_conductor": 0.491, "the_bulk's_density_of_states": 0.231}}, "agreement_on_the_conductance_per_area": {"[100]": {"range_across_methods_as_percent_of_their_mean": 7, "it_is": "below the bulk's in every method"}}, "inside_the_wire": {"about": "In r²SCAN. The shares of the conductance along [100] weigh each state by its projections on the atoms' spheres, which favour d orbitals.", "a_bond_joins_atoms_of_the_ideal_cut_within_A": 3.23, "percent_of_the_bulk's_bonds_lost": 20, "mean_change_in_a_bond's_length_percent": -0.6, "widest_distance_across_between_nuclei_A": 11.7, "percent_of_atoms_that_lost_a_bond": 57, "percent_of_the_conductance_on_those": 70}, "structure_in_r²SCAN": {"repeat_A": [[3.6583, 0.0, 0.0]], "currents'_directions": {"[100]": [1.0, 0.0, 0.0]}, "atoms_A": [["Si", 1.829, 5.733, 9.241], ["Hf", 0.0, 7.541, 10.161], ["Hf", 0.0, 4.02, 10.086], ["Si", 0.0, 5.742, 12.234], ["Si", 1.829, 7.503, 12.261], ["Si", 1.829, 7.73, 8.011], ["Si", 1.829, 3.987, 12.19], ["Hf", 0.0, 5.963, 7.068], ["Si", 1.829, 3.969, 7.482], ["Si", 1.829, 9.436, 9.614], ["Si", 0.0, 9.325, 12.357], ["Si", 1.829, 2.238, 9.371], ["Hf", 1.829, 5.71, 14.361], ["Si", 0.0, 2.184, 12.222], ["Hf", 0.0, 9.611, 7.445], ["Hf", 0.0, 2.043, 7.332], ["Si", 1.829, 5.33, 4.886], ["Hf", 0.0, 11.159, 10.391], ["Si", 0.0, 7.483, 15.227], ["Si", 0.0, 7.149, 4.475], ["Hf", 1.829, 9.089, 14.391], ["Si", 0.0, 3.9, 15.161], ["Si", 0.0, 3.724, 5.29], ["Si", 1.829, 11.035, 12.511], ["Si", 1.829, 11.436, 8.359], ["Hf", 0.0, 0.456, 10.174], ["Hf", 1.829, 2.326, 14.263], ["Si", 1.829, 8.255, 5.656], ["Si", 1.829, 0.475, 12.305], ["Si", 1.829, 0.199, 8.149]]}, "notes_on_the_results": {"doubts": ["An atom moved by 1.2 Å from the ideal cut, so this has partly rebuilt itself, and may no longer have the named faces or the crystal's packing."]}, "run_times": ["r²SCAN relaxation of a bulk crystal, in VASP, 2 runs (6 atoms): 126 to 372 s each on 16 vCPUs (AMD EPYC, Intel Xeon).", "r²SCAN bands of a bulk crystal, in VASP (6 atoms): 3,902 s on 32 vCPUs (Intel Xeon).", "PBEsol relaxation of a bulk crystal, in VASP, 2 runs (6 atoms): 68 to 197 s each on 16 vCPUs (Intel Xeon).", "PBEsol bands of a bulk crystal, in VASP (6 atoms): 1,772 s on 32 vCPUs (Intel Xeon).", "RPBE relaxation of a bulk crystal, in VASP, 2 runs (6 atoms): 61 to 312 s each on 16 vCPUs (AMD EPYC).", "RPBE bands of a bulk crystal, in VASP (6 atoms): 1,816 s on 32 vCPUs (AMD EPYC).", "PBEsol bands with spin–orbit coupling of a bulk crystal, in VASP (6 atoms): 18,335 s on 32 vCPUs (AMD EPYC).", "PBEsol relaxation of a wire, in VASP, 2 runs (30 atoms): 124 to 2,949 s each on 32 vCPUs (AMD EPYC).", "PBEsol relaxation of a wire, in VASP, which ended unfinished (30 atoms): 2,684 s on 32 vCPUs (AMD EPYC).", "r²SCAN relaxation of a wire, in VASP (30 atoms): 2,491 s on 32 vCPUs (AMD EPYC).", "r²SCAN single point of a wire, in VASP, 4 runs (30 atoms): 867 to 2,005 s each on 32 vCPUs (AMD EPYC, Intel Xeon).", "r²SCAN bands of a wire, in VASP (30 atoms): 1,567 s on 32 vCPUs (Intel Xeon).", "r²SCAN single point of a bulk crystal, in VASP (6 atoms): 751 s on 16 vCPUs (Intel Xeon).", "PBEsol bands of a wire, in VASP (30 atoms): 1,328 s on 32 vCPUs (AMD EPYC).", "PBEsol single point of a bulk crystal, in VASP (6 atoms): 313 s on 16 vCPUs (AMD EPYC).", "RPBE bands of a wire, in VASP (30 atoms): 1,439 s on 32 vCPUs (AMD EPYC).", "RPBE single point of a bulk crystal, in VASP (6 atoms): 207 s on 16 vCPUs (AMD EPYC).", "PBEsol bands with spin–orbit coupling of a wire, in VASP (30 atoms): 3,366 s on 32 vCPUs (AMD EPYC)."]}